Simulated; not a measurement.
{"step": "CH3NH2* → CH2NH2* + H*", "face": "MnP-type RhSi(011)", "about": "Part of a network of reactions for the thermal atomic layer deposition of RhSi on itself. The slab was cut from the crystal at rev-vdW-DF2's lattice (a = 5.570, b = 3.107, c = 6.393 Å), and is 7.0 Å thick, with its lowest 50% of atoms held and Si outermost. In rev-vdW-DF2 it had the lowest surface energy of 38 endings of 9 low-index faces that aren't polar, each in its smallest cell, at chemical potentials midway between those of the film's equilibria with its two neighbouring solids. In rev-vdW-DF2's tests of this slab with Cl, CO and an adatom, a finer k-mesh than the energies' moved an energy of adsorption by up to 0.02 eV (1.2%), and more held layers by 0.05 eV (3.8%), where the percentages are of those energies' mean size. The film is taken to be this form of the crystal, though it may grow in another, or be amorphous.", "method": "Plane-wave PAW DFT in our DFT code. rev-vdW-DF2 made the structures and vibrations, from starts that learned potentials proposed, and r²SCAN+rVV10, optB88-vdW and RPBE are single points on those structures. optB88-vdW is close kin to rev-vdW-DF2, so their agreement shows little, and RPBE has no dispersion, so it binds large fragments too weakly. A star marks what is adsorbed. Each fragment is alone in its cell on a clean face, where a film that grows is crowded and rough. Energies are electronic, with no zero-point energy unless they say so. The slab is Rh48Si48, with its lowest 48 atoms held, in a cell of 1.58 nm² by 25 Å, with a dipole correction. Its k-mesh is 2×2 shifted for structures and 2×2 shifted for energies, which are extrapolated from a Gaussian smearing of 0.2 eV. Each energy had a search for lower electronic states. rev-vdW-DF2's also tested for a magnet, and the other methods have spin only where it found one. Wavenumbers are with the slab held still, so by the reduced mass the stretch of a bond to one of its atoms is too low, by up to about half where that atom is much the lighter. Reactants and products are each at their lowest found, and apart, from runs that aren't among those timed here. Free molecules and solids were relaxed in rev-vdW-DF2 too, in cells and meshes of their own, and each method has one cutoff for them and the slab. Atoms count as bonded within 1.22 times the sum of their covalent radii plus 0.1 Å, and hollows of different stacking aren't told apart.", "search": "The learned potential PET-MAD began 18 scans and 40 guesses with the bonds half made, and refined the lowest, which it also tried at 24 other places. Another learned potential climbed from 32 copies of the lowest tops. DFT tried 2 of the lowest paths, and a lower one may exist. Moves between sites and conformers are taken to be faster than the step. One calculator jumped between all these structures, which is the likely cause of any warning on its trajectory's energy.", "known_errors": ["Against 15 barriers of small molecules on Ru, Rh, Ir and NiAl, derived from measurements (three are those of functionals that match molecular beams, one of them RPBE), the mean absolute error was 0.41 eV (46% of the mean size) in rev-vdW-DF2, 0.50 (55%) in r²SCAN+rVV10, 0.35 (39%) in optB88-vdW and 0.16 (18%) in RPBE. On average rev-vdW-DF2 put the 7 from the gas 0.56 eV (77%) too low, the 5 splittings on the surface 0.29 eV (31%) too low and the 3 recombinations 0.28 eV (22%) too high. In rev-vdW-DF2, 29 differences between them of over 0.2 eV (0.87 on average) were 58% off, and 86% had the right sign. So rev-vdW-DF2 missed our pass mark (0.2 eV and 25%, with differences under 50% off and 85% right in sign). RPBE met it. Trends between faces are barely tested. No measured case had a halogen, a precursor or a large ligand, or was on Mo or a silicide.", "A random 162 steps were searched again on PET-MAD alone, about three times as hard and from another seed. In rev-vdW-DF2 its top was over 0.1 eV lower (about 14% of a typical barrier) in 24, and that much higher in 11. Only 10 of the lower ones were converged saddles that lead to the products, and those were at most 0.5 eV lower.", "As a test of the program alone, VASP made r²SCAN+rVV10 single points on the same structures for 1099 steps of smaller fragments without spin. Its barriers differed from our DFT code's by a mean 0.004 eV (0.6% of their mean size), and by at most 0.03."], "outcome": "The top is a saddle that was converged on DFT's forces, with a negative curvature along its mode. DFT relaxations from its two sides gave the structures before and after it. Those could stop at 0.05 eV/Å, so either may be a shelf and no true minimum.", "top_above_the_reactants_eV": {"rev-vdW-DF2": 1.47, "r²SCAN+rVV10": 1.57, "optB88-vdW": 1.59, "RPBE": 1.69, "range": "0.22 eV, 14% of their mean size (0.12 eV without RPBE)"}, "top_above_the_free_molecule_eV": {"rev-vdW-DF2": 0.02, "r²SCAN+rVV10": -0.05, "optB88-vdW": 0.14, "RPBE": 0.87, "range": "0.92 eV, 341% of their mean size (0.19 eV without RPBE)", "signs": "differ"}, "reaction_energy_eV": {"rev-vdW-DF2": 0.54, "r²SCAN+rVV10": 0.53, "optB88-vdW": 0.53, "RPBE": 0.66, "range": "0.13 eV, 23% of their mean size (0.01 eV without RPBE)", "signs": "agree"}, "rates": {"about": "By transition-state theory, at kT/h over the highest in free energy of the top and the two sides, with no tunnelling, diffusion or count of equivalent paths. Where two fragments meet, a constant is per site, and is to be multiplied by both coverages. The adsorbate's atoms vibrate harmonically on a rigid slab, with imaginary modes and those under 50 cm⁻¹ raised to that, which understates the entropy of what is loosely bound.", "°C": [200, 300, 400], "forward": {"rev-vdW-DF2_zero_point_change_to_the_top_eV": -0.18, "rev-vdW-DF2_prefactor_over_the_top_at_300_°C_per_s": "6.6e+11", "log10_rate_constant_per_s": {"rev-vdW-DF2": [-1.9, 0.5, 2.2], "r²SCAN+rVV10": [-3.0, -0.4, 1.5], "optB88-vdW": [-3.1, -0.5, 1.4], "RPBE": [-4.3, -1.4, 0.6], "range": [2.4, 1.9, 1.6], "range_without_RPBE": [1.2, 1.0, 0.8]}}, "backward": {"rev-vdW-DF2_zero_point_change_to_the_top_eV": -0.06, "rev-vdW-DF2_prefactor_over_the_top_at_300_°C_per_s": "7.0e+12", "log10_rate_constant_per_s": {"rev-vdW-DF2": [3.5, 5.2, 6.4], "r²SCAN+rVV10": [2.4, 4.2, 5.5], "optB88-vdW": [2.1, 4.0, 5.4], "RPBE": [2.5, 4.3, 5.6], "range": [1.4, 1.2, 1.0], "range_without_RPBE": [1.4, 1.2, 1.0]}}, "from_the_gas": {"about": "Of an ideal gas that is trapped at every collision, and then either leaves or takes this step, on 15 sites a nm².", "collisions_per_site_and_s_at_10_Pa": [14000.0, 13000.0, 12000.0], "log10_chance_per_collision": {"rev-vdW-DF2": [-4.2, -4.2, -4.2], "r²SCAN+rVV10": [-3.4, -3.6, -3.6], "optB88-vdW": [-5.4, -5.2, -5.1], "RPBE": [-13.2, -11.6, -10.5], "range": [9.8, 8.0, 6.9], "range_without_RPBE": [2.0, 1.6, 1.5]}}}, "in_rev-vdW-DF2": {"apart": {"CH3NH2*": "N to 1 Si", "CH2NH2*": "C to 1 Si; N to 1 Rh", "H*": "H to 1 Si"}, "along_the_path": {"before": {"eV_against_the_top_on_the_structures_mesh": -1.46, "parting_C1–H2_Å": 1.1, "bonded": "N to 1 Si"}, "top": {"eV_against_the_top_on_the_structures_mesh": 0.0, "parting_C1–H2_Å": 1.62, "bonded": "C to 1 Rh; H to 2 Rh; N to 1 Si"}, "after": {"eV_against_the_top_on_the_structures_mesh": -0.27, "parting_C1–H2_Å": 2.28, "bonded": "C to 1 Rh; H to 2 Rh; N to 1 Si"}}, "at_the_top": {"bonds_to_the_slab_Å": {"C1–Rh(s)": [2.34], "H2–Rh(s)": [1.73, 1.97], "N5–Si(s)": [1.98]}, "own_bonds_Å": {"C1–H3": 1.1, "C1–H4": 1.09, "C1–N5": 1.49, "N5–H6": 1.03, "N5–H7": 1.03}, "bader_charge_e": -0.17, "bader_charges_e": {"C1": 0.14, "H2": 0.01, "H3": 0.04, "H4": 0.04, "N5": -1.2, "H6": 0.39, "H7": 0.4}, "work_function_eV": {"clean": 4.84, "with_it": 4.14}, "d_band_centre_of_the_bonded_atoms_when_clean_eV": -2.06, "largest_move_of_a_slab_atom_Å": 0.09, "wavenumbers_cm-1": "909i 124 167 203 342 426 623 651 747 941 1003 1044 1151 1250 1396 1485 1546 2978 3071 3240 3341", "structure_Å": "C1 0.00 0.00 1.79; H2 0.81 -0.73 0.58; H3 0.67 -0.60 2.41; H4 -1.02 -0.11 2.15; N5 0.39 1.44 1.81; H6 0.10 1.93 2.67; H7 1.41 1.54 1.73; Rh(s) -0.45 -0.25 -0.50; Rh(s) 2.18 -1.23 -0.74; Si(s) -0.24 2.16 0.08"}}, "notes": ["No barrier was sought between the gas and its adsorbed state."], "run_times": ["a search for a fragment's poses with the learned potential PET-MAD (103 atoms): 138 s on 16 vCPUs (Intel Xeon).", "a search for a step's saddles with the learned potential PET-MAD (103 atoms): 1,315 s on 16 vCPUs (AMD EPYC).", "rev-vdW-DF2 search for a saddle and its ends in our DFT code, with the learned potential PET-MAD choosing the steps (103 atoms): 983 s on 16 vCPUs (Intel Xeon).", "rev-vdW-DF2 relaxation of a slab in our DFT code (96 atoms): 34 s on 16 vCPUs (AMD EPYC).", "rev-vdW-DF2 single point on a slab in our DFT code, with a search for lower electronic states, 3 runs (96 to 103 atoms): 30 to 311 s each on 16 vCPUs (AMD EPYC).", "r²SCAN+rVV10 single point on a slab in our DFT code, with a search for lower electronic states, 2 runs (96 to 103 atoms): 138 to 159 s each on 16 vCPUs (AMD EPYC).", "optB88-vdW single point on a slab in our DFT code, with a search for lower electronic states, 2 runs (96 to 103 atoms): 26 to 97 s each on 16 vCPUs (AMD EPYC).", "RPBE single point on a slab in our DFT code, with a search for lower electronic states, 2 runs (96 to 103 atoms): 19 to 75 s each on 16 vCPUs (AMD EPYC, Intel Xeon).", "searches for saddles and their ends with a learned potential, and not DFT (103 atoms): 8 s on one shared H100.", "rev-vdW-DF2 force constants of an adsorbate by finite differences in our DFT code, 2 runs (103 atoms): 357 to 1,389 s each on 16 vCPUs (AMD EPYC, Intel Xeon)."]}